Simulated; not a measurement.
{"formula": "MgSiO3", "space_group": "R-3", "property": "dielectric response", "method": {"name": "r²SCAN perturbation theory, at 0 K", "program": "dft", "known_error": "In our tests against measurements, in r²SCAN, electronic permittivities of main-group and closed-shell compounds were typically 4% too high (65 crystals), and static ones under 20 were 4% off (85, mostly measured at room temperature)."}, "notes": ["The indices and the reflectance, at normal incidence, hold well below the gap and above the vibrations, and the polarisability is by Clausius and Mossotti's relation. A single permittivity is a mean over directions, and the single index and the reflectance follow from the mean electronic permittivity. The principal indices are listed lowest first, and the birefringence is their spread.", "Tensors have x along a and y in the plane of a and b, and a Born tensor is that of the atom at its site's listed position, with a row for each direction of the field.", "The listed frequencies are harmonic, at Γ and transverse, with each degenerate set given once. Stability away from Γ wasn't calculated.", "The remaining notes are on the crystal's structure and ground state.", "The gap in r²SCAN is typically 20 to 30% too narrow, by our tests."], "structure": {"cell": {"a": 4.731, "c": 13.562}, "sites": [["Mg", "6c", 0, 0, 0.1404], ["Si", "6c", 0, 0, 0.3422], ["O", "18f", 0.0113, 0.3807, 0.9264]], "relaxed_in": "r²SCAN", "starting_structure": "a calculated one from the Materials Project"}, "values": {"static_permittivity": 9.25, "electronic_permittivity": 3.0, "ionic_permittivity": 6.25, "refractive_index": 1.73, "principal_refractive_indices": [1.712, 1.741, 1.741], "birefringence": 0.029, "reflectance_below_the_gap": 0.072, "electronic_polarisability_Å3_per_formula_unit": 4.18, "static_permittivity_tensor": [[9.26, 0, 0], [0, 9.26, 0], [0, 0, 9.22]], "electronic_permittivity_tensor": [[3.03, 0, 0], [0, 3.03, 0], [0, 0, 2.93]], "born_charges_e": [{"site": "Mg", "mean": 2.13, "tensor": [[2.03, 0.03, 0], [-0.03, 2.03, 0], [0, 0, 2.33]]}, {"site": "Si", "mean": 3.59, "tensor": [[3.85, -0.02, 0], [0.02, 3.85, 0], [0, 0, 3.08]]}, {"site": "O", "mean": -1.91, "tensor": [[-2.11, -0.27, 0.17], [-0.26, -1.81, -0.16], [0.23, -0.18, -1.8]]}], "infrared_active_frequencies_cm-1": [331, 338, 443, 507, 586, 651, 707, 775], "permittivity_that_each_adds": [1.47, 0.92, 1.03, 0.23, 2.03, 0.18, 0.16, 0.24], "other_optical_frequencies_cm-1": [289, 348, 401, 413, 482, 498, 620, 677, 796, 797], "highest_polar_longitudinal_frequency_cm-1": 949}, "measured": ["Measured on MgSiO3 (Pbca): electronic permittivity 2.69 (along b, 60 K, polarised infrared reflectance).", "Measured on MgSiO3 (Pbca): electronic permittivity 2.76 (along a, 60 K, polarised infrared reflectance).", "Measured: highest zone-centre phonon 802 cm⁻¹ (powder, 293 K, Raman spectroscopy).", "Measured on MgSiO3 (clinoenstatite, P21/c): refractive index 1.654 (at 589 nm).", "Measured on MgSiO3 (clinoenstatite): refractive index 1.66 (at 589 nm, single listed index).", "Measured on MgSiO3 (enstatite, Pbca): size of the birefringence 0.009 (single crystal, at 589 nm, natural mineral, gamma minus alpha).", "Measured on MgSiO3 (enstatite, Pbca): size of the birefringence 0.01 (at 589 nm).", "Measured on MgSiO3 (enstatite, Pbca): size of the birefringence 0.009 (single crystal, at 589 nm, natural gem mineral).", "Measured on MgSiO3 (phase not stated): static permittivity 6 (ceramic, at 1 MHz)."], "ground_state": {"method": "r²SCAN", "program": "dft", "energy_above_hull_meV_per_atom": 109, "magnetic_order": "none"}, "notes_on_the_results": {"notes": ["Of the 6.25 that the ions add to the mean permittivity, 2.03 comes from the vibration at 586 cm⁻¹ (kinetic energy 66% O and 32% Si), 1.47 from that at 331 cm⁻¹ (53% Mg and 47% O) and 1.03 from that at 443 cm⁻¹ (71% O and 24% Si). The polar vibrations' mean frequency, weighted by what each adds and taken over inverse squares, is 425 cm⁻¹.", "The lowest optical vibration's kinetic energy is 82% Mg and 14% Si, and the highest one's 96% O.", "The structure's symmetry forbids piezoelectricity.", "The remaining notes are on the crystal's structure and ground state.", "The crystal lies 109 meV per atom above another structure of this formula, a measured one (COD 1548551) in space group P2_1/c."]}, "run_times": {"this_property": ["r²SCAN DFPT Γ-point phonons, permittivity and Born charges with their ground state (10 atoms, 100 k-points, further k-points of its own for the field's response): 11 s on 16 vCPUs (AMD EPYC)."]}}